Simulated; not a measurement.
{"formula": "EuF2", "space_group": "Fm-3m", "property": "the optical frequencies, with the atoms that move in each", "method": {"name": "lattice dynamics at Γ, starting from the crystal as relaxed in revPBE+D3", "program": "our DFT code", "run_in": "revPBE+D3", "as_run": ["Our DFT code calculated the vibrations at Γ by perturbation theory in revPBE+D3, for the relaxed crystal, in its magnetic order."], "in_general": "The harmonic frequencies at the zone centre of the primitive cell are calculated in the ground state's own method and magnetic order, for a metal or an insulator. They leave out the longitudinal shift, anharmonicity and the rest of the zone, so they can't show that a crystal is stable. Against 15 or more crystals' measurements, r²SCAN's and HSE06's highest frequency was typically 2 or 3% off, more if soft. Our DFT code gives the force constants, or VASP the forces on displaced atoms, from which our own scripts take them. The scripts impose the crystal's symmetry and the acoustic sum rule, and find the modes.", "caveats": ["The ground state's runs didn't search the filling of the open d or f shell, so a state of lower energy, perhaps with a gap, may have been missed."]}, "notes": ["Our DFT code calculated the vibrations at Γ by perturbation theory in revPBE+D3, for the relaxed crystal, in its magnetic order."], "structure": {"cell": {"a": 5.884}, "sites": [["Eu", "4a", 0, 0, 0], ["F", "8c", 0.25, 0.25, 0.25]], "relaxed_in": "revPBE+D3", "starting_structure": "a measured one from the Crystallography Open Database"}, "values": {"lowest_optical_vibration_at_Γ_in_cm⁻¹": 162, "highest_vibration_at_Γ_without_the_longitudinal_shift_in_cm⁻¹": 271}, "notes_on_the_results": {"notes": ["Optical vibrations at Γ in cm⁻¹, each with the element that has the largest share of its kinetic energy: 162 (×3, 80% F), 271 (×3, 100% F).", "Each element's frequency in cm⁻¹, if one of its atoms moved in every primitive cell, all in step, with the other atoms held, as a root mean square over sites and directions: Eu 72 and F 217. The root mean square of all the frequencies at Γ, with the three acoustic ones as zero, is 182 cm⁻¹."]}, "run_times": {"this_calculation": ["Our DFT code, revPBE+D3 DFPT Γ-point phonons with their ground state (3 atoms, 16×16×16 k-mesh, spin-polarised): 65 s on 16 vCPUs (Intel Xeon)."]}}